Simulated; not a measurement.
{"formula": "Y4N2S3", "space_group": "Pnnm", "property": "point defect", "of": {"defect": "Ni on Y's site", "site": ["Y", "4g", 0.213, 0.4366, 0]}, "method": {"name": "r²SCAN supercell at one k-point, searched from several starting structures in PBEsol, corrected for its size, and set against HSE06's band edges", "program": "VASP 6.6.1, with our DFT code for the band edges and the permittivity, and pydefect 0.10.1 for the correction", "known_error": "Twenty-nine levels of Ti to Cu, nearly all in tetrahedral semiconductors, were 0.2 eV from measured ones on average, but both in gaps of over 3.5 eV were 0.8 too high; formation energies were 0.5 eV off for Schottky and Frenkel pairs, nearly all in halides, and a like calculation of neutral oxygen vacancies was 0.8 eV off."}, "notes": ["Only the nearest neighbours are listed, so longer bonds may be left out.", "The remaining notes are on the crystal's structure and ground state.", "The gap in r²SCAN is typically 20 to 30% too narrow, by our tests."], "caution": "Some of these results are doubtful; see the notes after them.", "values": {"stable_charges": null, "transition_levels": null, "formation_energy_with_fermi_level_at_valence_band_top_eV": null, "formation_energy_with_fermi_level_in_mid_gap_eV": null}, "structure": {"cell": {"a": 6.567, "b": 14.654, "c": 3.807}, "sites": [["Y", "4g", 0.213, 0.4366, 0], ["Y", "4g", 0.2849, 0.1552, 0], ["N", "4g", 0.1231, 0.5835, 0], ["S", "2a", 0, 0, 0], ["S", "4g", 0.2974, 0.7972, 0]], "relaxed_in": "r²SCAN", "starting_structure": "a calculated one from the Materials Project"}, "ground_state": {"method": "r²SCAN", "program": "our DFT code", "energy_above_hull_meV_per_atom": 42, "magnetic_order": "none"}, "notes_on_the_results": {"notes": ["Charges from +3 to −3 were calculated, in a supercell of 72 atoms whose images lie 10.1 Å apart. There, at one mean-value k-point, away from Γ, VASP relaxed 35 defect structures with PBEsol, and then, with r²SCAN, the best at each charge that the defect held. A relaxation stops, often at its first step in the second functional, once it is predicted to gain under 4 meV more in the first or 8 meV in the second, and that gain is counted. One that runs out of steps may have up to 50 meV left. The size correction (after Kumagai and Oba) uses a static permittivity of 14.9 to 16.5 by axis. Of two sites it is on the one that is lowest at a charge of −1, by 0.80 eV in PBEsol. Its other charges were started only there, and on another site its levels may differ.", "The band edges are HSE06's, by our DFT code, 2.1 eV apart. Aligned by the mean electrostatic potential, HSE06's valence-band top lies 0.49 eV below r²SCAN's, and its conduction-band bottom 0.13 eV above r²SCAN's, whose gap is 1.51 eV with the supercell's settings. Unless it is said below, a deep level stays put while those edges move, so its depth changes by that edge's shift.", "The defect's levels aren't settled, since at a charge of −3 a run didn't finish or didn't settle.", "The study goes on without counting those runs of the defect, so none of the numbers below is settled. That leaves no calculated state at a charge of −3, though one there may be stable. It may lie far lower, so any formation energy below may be far too high, and any charge beyond those that were calculated is a guess. As the Fermi level rises through the gap, the defect's charge goes from +3 to +2, then 0, then −1. (+3/+2) lies 0.38 eV above the valence-band top and 1.74 eV below the conduction-band bottom. (+2/0) lies 1.07 eV above the valence-band top and 1.05 eV below the conduction-band bottom. It takes more than one electron at once, but there the charge +1 lies 0.07 eV higher, so near that a negative U isn't shown. (0/−1) lies 1.09 eV above the valence-band top and 1.04 eV below the conduction-band bottom.", "At a charge of −1, it has 2 N at 1.91 Å and 2 S at 2.46 Å, where Y had 2 N at 2.23 Å and 4 S at 2.79 to 2.84 Å (of which 2 S are now 3.57 to 3.62 Å away), and lies 0.8 Å off the site. At a charge of 0, with one unpaired electron and 62% of the atoms' spin on one Ni, it has 2 N at 1.83 Å and 2 S at 2.47 to 2.54 Å, where Y had 2 N at 2.23 Å and 4 S at 2.79 to 2.84 Å (of which 2 S are now 3.53 Å away), and lies 0.8 Å off the site. At a charge of +2, with one unpaired electron and 69% of the atoms' spin on two N, it has 2 N at 1.87 Å and 2 S at 2.26 Å, where Y had 2 N at 2.23 Å and 4 S at 2.79 to 2.84 Å (of which 2 S are now 3.56 Å away), and lies 0.8 Å off the site, and 2 N atoms have moved 0.8 to 0.9 Å off their sites, and two N have formed a bond of 1.34 Å. At a charge of +3, it has 2 N at 1.84 Å and 2 S at 2.24 Å, where Y had 2 N at 2.23 Å and 4 S at 2.79 to 2.84 Å (of which 2 S are now 3.50 to 3.55 Å away), and lies 0.9 Å off the site, and 2 N atoms have moved 0.9 Å towards the defect's site, and two N have formed a bond of 1.24 Å.", "Formation energy, not settled: 3.19 eV with the Fermi level in mid-gap (0.68 eV at the valence-band top and 2.17 eV at the conduction-band bottom), under the conditions of growth that favour the defect most, with chemical potentials, counted from the elements at 0 K, of 0.00 eV for Ni and −2.89 eV for Y, in equilibrium with N₂ gas at 1000 K and 1 bar, elemental Ni and solid YN from the Materials Project. These energies put the crystal 20 meV per atom above its competing phases of other formulas, which is within the functional's error, so it is taken as level with them, which narrows the chemical potentials' range or fixes them.", "At a charge of −1 the defect can capture a hole from the valence-band top, which frees 1.09 eV. Its luminescence isn't settled, since its levels aren't, so these numbers are only for information. The atoms then move, by 1.8 amu^½ Å in mass-weighted distance, and give 0.43 eV to phonons, so the emission peaks at 0.66 eV. Of that relaxation, 0.15 eV is the correction for the cell's size, mostly for the ions' polarisation beyond it. The motion and its forces are only those within the cell. By the forces that set off that motion, the phonons' mean energy is 45 meV, and so the Huang–Rhys factor is 9.5. That makes the band 0.33 eV wide at half its height in the cold, and 0.39 eV at 300 K. The two states' parabolas cross 0.26 eV up, which is the classical barrier to capture without light. Any error in HSE06's gap passes into these energies.", "At a charge of +3 and −3 at least one starting structure didn't settle, or rearranged the whole cell, and is left out. Where Ni has a partly filled d or f shell, its levels are less sure, since r²SCAN misplaces such a shell.", "The remaining notes are on the crystal's structure and ground state.", "The crystal lies 42 meV per atom above another structure of this formula, one from the Materials Project in space group C2/m."]}, "run_times": {"this_property": ["Our DFT code, r²SCAN single point (18 atoms, 24 k-points): 20 s on 4 vCPUs (Intel Xeon).", "Our DFT code, HSE06 single point with band energies (18 atoms, 40 k-points, bands at 3 k-points): 3.3 min on 16 vCPUs (Intel Xeon).", "Our DFT code, r²SCAN single point with band energies (18 atoms, 64 k-points, bands at 4 k-points): 29 s on 4 vCPUs (Intel Xeon).", "Our DFT code, r²SCAN DFPT Γ-point phonons, permittivity and Born charges with their ground state (18 atoms, 40 k-points, further k-points of its own for the field's response): 53 s on 16 vCPUs (Intel Xeon).", "pydefect, finite-size charge corrections, 36 runs: 2 to 3 s each on 4 vCPUs, summing to 83 s.", "Its runs, timed or not, include those on the perfect crystal, and any on an element, but not those behind its hull of competing phases."]}}